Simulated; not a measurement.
{"formula": "YNi2Ga5", "space_group": "Immm", "property": "relaxed structure and formation energy", "method": {"name": "r²SCAN", "program": "dft", "known_error": "On alloys and other crystals with few anions or none in our tests, it missed measured formation enthalpies by 0.05 eV per atom and volumes by 1.5% on average. Its competing phases and elements may have used any of our builds. Put on one zero, their energies agreed within 0.13 meV per atom in nine of ten, but about one magnetic run in fifty ended in another state."}, "notes": ["A learned potential took the relaxation's first steps, and DFT finished it. No distortion of lower symmetry was looked for, except any that an order of spins or orbitals brings, so the crystal may be unstable against one.", "The hull is built from a list of measured and predicted phases of these elements, in the same method. Most of those were relaxed by a learned potential and then loosely by DFT, which in a few left the potential's cell as it was.", "In our tests the cohesive energies of 22 transition metals missed by 0.4 eV per atom on average, and a compound carries its elements' errors in proportion.", "The states at the Fermi level are averaged over about 0.1 eV.", "A label such as Ga1 counts that element's sites, in the structure's order.", "The formation energy is relative to hcp Y (ferromagnetic in r²SCAN, unlike the real metal; the moments lower that metal by about 40 meV per Y atom), ferromagnetic fcc Ni and α-Ga.", "Our list of phases has no other structure of this formula, so none was compared."], "values": {"formation_energy_eV_per_atom": -0.507, "energy_above_hull_meV_per_atom": 49, "cohesive_energy_eV_per_atom": 3.96, "band_gap_eV": 0.0, "states_at_fermi_level_per_eV_per_atom": 0.28, "unenhanced_sommerfeld_coefficient_mJ_per_K2_per_mol_of_atoms": 0.67, "density_g_per_cm3": 7.22, "volume_Å3_per_atom": 15.96, "magnetic_order": "none", "dimensions_of_bonding": 3, "is_polar": false, "nearest_neighbours_Å": {"Ni–Ga": 2.29, "Y–Ni": 3.11}, "neighbours": {"Y": "4 Ni at 3.11 Å and 14 Ga (8 at 3.23, 2 at 3.48 and 4 at 3.53 Å)", "Ni": "7 Ga (1 at 2.29, 2 at 2.35 and 4 at 2.50 Å) and 2 Y at 3.11 Å", "Ga1": "2 Ni at 2.29 Å (180° apart), 8 Ga at 2.77 Å and 2 Y at 3.48 Å", "Ga2": "3 Ni (1 at 2.35 and 2 at 2.50 Å), 6 Ga (1 at 2.68, 4 at 2.77 and 1 at 2.91 Å) and 3 Y (2 at 3.23 and 1 at 3.53 Å)"}, "shortest_distances_of_other_pairs_Å": {"Y–Y": 3.88, "Ni–Ni": 3.88}, "lowest_mixture_of_other_formulas": [{"formula": "Ni2Ga3", "space_group": "P-3m1", "share_of_atoms": 0.625, "formation_energy_eV_per_atom": -0.426, "structure_is_from": "the Materials Project"}, {"formula": "YGa2", "space_group": "P6/mmm", "share_of_atoms": 0.375, "formation_energy_eV_per_atom": -0.773, "structure_is_from": "the Materials Project"}], "energy_above_that_mixture_meV_per_atom": 49}, "structure": {"cell": {"a": 3.882, "b": 6.962, "c": 9.447}, "sites": [["Y", "2a", 0, 0, 0], ["Ni", "4j", 0.5, 0, 0.2577], ["Ga", "2d", 0.5, 0, 0.5], ["Ga", "8l", 0, 0.1928, 0.3459]], "relaxed_in": "r²SCAN", "before_relaxation": {"source": "a calculated one from the Alexandria database", "space_group": "Immm", "cell": {"a": 3.917, "b": 7.042, "c": 9.569}, "sites": [["Y", "2a", 0, 0, 0], ["Ni", "4j", 0.5, 0, 0.2566], ["Ga", "2d", 0.5, 0, 0.5], ["Ga", "8l", 0, 0.1933, 0.3473]]}}, "notes_on_the_results": {"notes": ["The relaxed crystal is itself among the listed phases, one from Alexandria.", "No lower state came from starting with parallel spins."]}, "run_times": {"relaxation_and_ground_state": ["The learned potential PET-OMat, first guess at the structure, which DFT may not use (8 atoms): 8 s on 4 vCPUs (AMD EPYC).", "r²SCAN single point, 5 runs (8 atoms): from 7 s (288 k-points, light settings) to 20 s (288 k-points, spin-polarised, light settings) on 4 vCPUs (AMD EPYC), summing to 75 s.", "r²SCAN relaxation, 2 runs (8 atoms): 12 s (288 k-points, 6 steps) and 12 s (720 k-points, 4 steps) on 16 vCPUs (AMD EPYC).", "r²SCAN single point with band energies (8 atoms, 360 k-points, bands at 286 k-points): 13 s on 16 vCPUs (AMD EPYC).", "Together these used 15 vCPU-minutes."]}}